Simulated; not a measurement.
{"formula": "Rb2TeS2", "space_group": "Cmc2_1", "property": "orbital make-up of the electronic states", "method": {"name": "r²SCAN+rVV10, with Löwdin's projections of the states", "program": "our DFT code", "known_error": "In our tests on 61 crystals, our DFT code and VASP agreed within 0.05 eV on a centre and 1 point on a share nine times in ten, but another choice of orbitals often changes a share by 10 to 60% of itself, and typically moves a centre by 0.1 eV, or by 0.3 for an early metal's d and 0.7 for a metal's p."}, "notes": ["Our DFT code projects the states on free atoms' orbitals, made orthogonal by Löwdin's method, and our own script averages over energy, so counts and shares are approximate.", "A shell's centre is the mean energy of the middle 80% of its filled states, over all its element's atoms, and its marks are the means around their 10% and 90% points. Its count includes its share of the bonds, so a formally empty shell has one too.", "Energies are from the valence-band top, and states are counted down to −17 eV. A shell may have gaps between its marks, so its centre is a mean and needn't be a level. Weight in a distant band can pull a mark far out, and the centre too.", "The shares of the highest filled and the lowest empty state are means over any states that are degenerate with them. Those within 0.3 eV can differ, since a flatter band nearby can outweigh that state.", "The rest of the states lies in shells that aren't named, such as most elements' outer s, or in no orbital, as between the atoms. Most metals' empty p shells aren't projected on, so their neighbours' counts and shares take in part of that weight.", "These states are calculated without spin–orbit coupling, which would split Rb 4p and Te 5p.", "The remaining notes are on the crystal's structure and ground state.", "The gap in r²SCAN+rVV10 is typically 20 to 30% too narrow, by our tests."], "structure": {"cell": {"a": 7.621, "b": 10.672, "c": 7.789}, "sites": [["Rb", "4a", 0, 0.0713, 0], ["Rb", "4a", 0, 0.3945, 0.1932], ["Te", "4a", 0, 0.2801, 0.6434], ["S", "8b", 0.2405, 0.3402, 0.8309]], "relaxed_in": "r²SCAN+rVV10", "starting_structure": "a calculated one, made by putting other elements into a structure from the Materials Project or the Crystallography Open Database and relaxing it with the learned potential PET-OMat"}, "values": {"filled_shells": {"Rb 4p": {"electrons_per_atom": 6.0, "centre_eV": -10.99, "lower_mark_eV": -11.3, "upper_mark_eV": -10.7}, "Te 5s": {"electrons_per_atom": 1.8, "centre_eV": -11.25, "lower_mark_eV": -14.0, "upper_mark_eV": -6.8}, "Te 5p": {"electrons_per_atom": 3.9, "centre_eV": null, "lower_mark_eV": null, "upper_mark_eV": -0.4}, "S 3p": {"electrons_per_atom": 4.9, "centre_eV": -2.17, "lower_mark_eV": -4.8, "upper_mark_eV": -0.8}}, "shares_within_0.3_eV_of_the_valence_band_top_percent": {"S 3p": 52, "Te 5p": 43, "Te 5s": 1, "the rest": 4}, "shares_within_0.3_eV_of_the_conduction_band_bottom_percent": {"Te 5p": 43, "S 3p": 35, "Te 5s": 5, "the rest": 17}, "shares_of_the_highest_filled_state_percent": {"S 3p": 53, "Te 5p": 43, "Te 5s": 2, "the rest": 2}, "shares_of_the_lowest_empty_state_percent": {"Te 5p": 41, "S 3p": 34, "Te 5s": 7, "the rest": 17}}, "ground_state": {"method": "r²SCAN+rVV10", "program": "our DFT code", "energy_above_hull_meV_per_atom": 0, "magnetic_order": "none"}, "notes_on_the_results": {"notes": ["Part of Te 5p lies far down, among the s bands, which pull its lower mark down to −8.0 eV, and can pull its centre too, which comes out at −3.09 eV, so neither is given as a value.", "The highest energy at which Rb 4p holds most of the states is −10.63 eV, and the next band begins 0.55 eV above that."]}, "run_times": {"this_property": ["Our DFT code, r²SCAN+rVV10 single point with density of states (10 atoms, 4×4×4 k-mesh, 567-point k-mesh for the density of states): 47 s on 16 vCPUs (Intel Xeon)."]}}